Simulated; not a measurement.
{"film": "Ir", "face": "Ir(211)", "precursor": "Ir(CH2CHCH2)3", "co_reactants": ["CH3OH"], "about": "A calculated cycle of thermal atomic layer deposition (ALD), in growth on one face of the film itself, so it says nothing of nucleation on another material. Its values are calculated, and use a measurement only where they say so. The precursor and the process may never have been tried, and volatility wasn't calculated. * marks an adsorbed species, (g) a gas and (s) a solid. Formulas show which atoms are joined, and no multiple bonds.", "caveat": "In rev-vdW-DF2's tests of this slab with Cl, CO and an adatom, a finer k-mesh than the energies' moved an energy of adsorption by up to 0.008 eV (0.4%), a wider cell (where the site was the same) by 0.009 eV (0.5%), and more held layers by 0.02 eV (1.2%), where the percentages are of those energies' mean size.", "series": ["Thermal ALD on Ir(211) with CH3OH, in which the metal's precursor changes", "Thermal ALD on Ir(211) from Ir(CH2CHCH2)3, in which the co-reactant changes", "Thermal ALD from Ir(CH2CHCH2)3 and CH3OH, in which the film or its face changes"], "conditions": "Ir(CH2CHCH2)3 at 10 Pa for 2 s, then CH3OH at 100 Pa for 10 s, each followed by 5 s in vacuum.", "method": {"slab": "The slab was cut from the crystal at rev-vdW-DF2's lattice (a = 3.859 Å), and is 8.5 Å thick, with its lowest 50% of atoms held. It has (111) terraces three atoms wide, between (100) steps.", "dft": "Plane-wave PAW DFT in our DFT code. Each adsorbed fragment and each step was calculated alone on a slab about 11 to 14 Å wide. Learned potentials proposed poses and paths, and rev-vdW-DF2 gave the structures and the adsorbates' harmonic vibrations. r²SCAN+rVV10, optB88-vdW and RPBE are single points on those. optB88-vdW is close kin to rev-vdW-DF2, so their agreement shows little. RPBE has no dispersion, and can leave a molecule unbound on those structures, which acts as a false barrier to its landing, so its kinetics means little for bulky precursors.", "network": "The steps were listed by rule: the loss of each ligand, the scissions of small fragments, chosen transfers of H and of ligands, and the ways to volatile products. A step outside that list may be faster. A metal complex or silane that any of our cycles doses is taken only in the pose in which it lands, even where a step makes it on the face. Some have a form that is lower by 0.2 to about 2 eV, so such a step can be far too slow. A larger ligand breaks down only by the one or two routes that a rough search with the learned potential PET-MAD found easiest, and takes H in one order. That choice matters: for one Ru precursor, adding other cycles' carbon fragments cut the growth 7 to 600 times, and the precursor's own deposition thousands of times.", "rates": "Harmonic transition-state theory, on the adsorbates' own modes less a saddle's lowest, with those under 50 cm⁻¹ raised to that, and ideal gases with their full entropy. There's no tunnelling, and equivalent paths count once. Diffusion and a molecule's landing in its adsorbed state are assumed to have no barrier. An atom joins or leaves a solid, with no barrier, as a bare adatom. On a flat face a lone one usually lies well above the solid, so the last ligand may leave more easily at a real step or island. A metal atom can also do so with one of the face's O, as at a kink, and in a further run with one halogen. Either can give etching, which may or may not be real. Where DFT's layers of a compound film's own elements, or of Al or Zn, gather into islands, atoms also pass straight between those and the solids, which can speed etching as well as growth, though a step's values are a lone adatom's. Other atoms first have to leave theirs.", "simulation": "Our own mean-field rate equations, with 15 sites a nm² and nothing fitted to measurements, ran from the clean face for up to 100 cycles. Residues can go on building up for thousands, so even a growth that isn't marked as still changing may later fall, or stop. By-products never return, one with a metal, Si or B but no C or H leaves no faster than its vapour pressure in that functional allows (where it isn't also a reactant, and the calculated solids and 100 Pa of O2 can make it up; RPBE's is often many powers of ten above the others', and can give false etching), and the face keeps its structure. In a cycle, residues stay on top and block the face, and a solid that their chemical potentials favour is only noted. The precursor was also run by itself, on the steps that all its cycles on this face share, and once more with its metal's carbides, nitrides, oxides and phosphides free to grow and one atomic layer of the film within reach. Any carbon of its own can also become graphite, with no barrier, in a third such run, and in no other. In those three its own O, and its N except on a nitride, are crowded as its other fragments are. No other solid has a surface of its own, so the model can miss the growth of an oxide that ends a real window. The cycles ended sooner only where they repeated exactly, or were very slow to integrate. Any others are marked as still changing if their deposit varied by over 5% plus 0.005 atoms a nm² in the last 30, unless they swing. A swing's mean can depend on the time steps. Bare foreign adatoms that are under 1e-20 a site name no solid, unless the face also holds islands of them, or bare carbon chains.", "crowding": "A fragment's binding weakens as in DFT's layers of it, or of one with the same two or more atoms other than H, and steeply beyond the densest, which a small cell can make too sharp for a large ligand. Any other, and NH3, is raised by the layer's spreading pressure times its van der Waals footprint, and if it's volatile by at most its binding. Any attraction in DFT's layers is left out, unless single atoms gather into islands. A gas with a calculated vapour pressure counts as volatile above 1e-4 Pa, a sharp switch that can itself start or stop the growth. Only this cycle's own layers lend their curves, so another cycle on this face may crowd the same fragment differently. A molecule that may lie on top of the layer takes almost no room, so one that evaporates slowly can pile up past a layer. A metal complex's saddle is raised as its reactants are, and any other by the mean of its two sides. There are no hydrogen bonds between unlike species, so NH3 and H2O are hindered too much. In 5678 of our rev-vdW-DF2 calculations of a fragment or a saddle in a layer of another, made after this rule was chosen, the mean rise was 0.52 eV, and 0.80 eV by this rule, whose mean error was 0.50 eV (77% of the rises' mean size). 40% of those layers were of O, CO, Cl or F, and 75% on pure metals. A full layer can jam, since a step's products need their whole size in it, which can give a false lack of growth. Growth can be very sensitive to those sizes: making one residue 7% smaller cut one cycle's a hundredfold, and giving fragments that differ only in H their own sizes, in place of one, moved some onsets by over 200 K, in several functionals alike. The model also assumes that H crowds only H, that bare metal atoms crowd only each other, that a co-reactant's own O, N, halogen, Si, B, Al or Zn species crowd only each other (but for O beside a halide or oxide precursor), and that all the rest crowd each other. In DFT's layers those groups do crowd each other. The assumption stands in for a real layer's defects and for reactions on top of it, so the groups' amounts can add up to more than a real face holds. One further run has a single group. Where a layer was calculated in two cells, and its lone fragment binds more strongly in the wider one than in the narrower, that gain is left out, as is any smaller repulsion."}, "checks_against_measurements": ["This model missed our pass mark against published processes (70% of each outcome right, and temperatures within 50 K, better than guessing their median and 75% in order). So did an earlier version, whose cases guided its changes. It ran at its own doses, on flat faces, and is fitted to no case, but wasn't built blind to any. Growth counted, self-limited or not, at any temperature that the paper tried, unless one foreign solid stayed favoured. The figures are rev-vdW-DF2's. Its new cases are too few for a pass. Of 6 processes that grew the metal, it grew it in 3, but all of those are just old cases with one more dose. In 6 that grew an oxide or a nitride, it grew no metal, but nothing else either. For 7 precursors, its temperatures of decomposition were a mean 219 K from the published ones (42% of the absolute temperature; +162 K with its sign), or 120 K (23%; +40 K) if their carbon can become graphite, against 85 K for guessing their median. Many of the published ones are only upper bounds, and one is disputed. On the old cases, which are no test of the changes, it grew the metal in 19 of the 24 that did (RPBE in 4, and rev-vdW-DF2 in 2 if every adsorbate crowds every other), and wrongly in 3 of the 11 that didn't. It was off by 78 K (16%; +58 K) in 18 lowest reported temperatures of growth, against 47 K for guessing, and by 267 K (50%; +255 K) in 8 of decomposition, or 126 K (24%; +37 K) with graphite, against 86 K. Temperatures outside 50 to 650 °C count as those ends, and without graphite 9 of the 15 precursors didn't decompose below 650 °C. Most of the processes that grew the metal burn the ligands of Ru, Rh or Ir, and none confirms the model's growth from a chloride, or of a silicide or an aluminide.", "Against the tabulated enthalpies of 26 whole reactions of 12 precursors (halides, carbonyls and RuO₄), for each molecule of precursor, the mean absolute error was 1.57 eV (47% of the mean size) in rev-vdW-DF2, 1.59 (47%) in r²SCAN+rVV10, 1.94 (57%) in optB88-vdW and 1.76 (52%) in RPBE. Every one was too far uphill in every method, so the methods' spread doesn't show this error. VASP repeated three of them in all but RPBE, and was a further 0.05 to 0.36 eV uphill (2% to 13% of the error). In rev-vdW-DF2, 93 differences between them of over 0.3 eV (5.1 on average) were 15% off, and 95% had the right sign. So rev-vdW-DF2 missed our pass mark (0.5 eV and 15%). For 3 that burn two precursors' ligands, the mean absolute error was 5.53 eV (8.9% of the mean size) in rev-vdW-DF2, 4.46 (7.1%) in r²SCAN+rVV10, 5.67 (9.1%) in optB88-vdW and 4.88 (7.8%) in RPBE. So rev-vdW-DF2 missed our pass mark (the same).", "Against 15 barriers of small molecules on Ru, Rh, Ir and NiAl, derived from measurements (three are those of functionals that match molecular beams, one of them RPBE), the mean absolute error was 0.41 eV (46% of the mean size) in rev-vdW-DF2, 0.50 (55%) in r²SCAN+rVV10, 0.35 (39%) in optB88-vdW and 0.16 (18%) in RPBE. On average rev-vdW-DF2 put the 7 from the gas 0.56 eV (77%) too low, the 5 splittings on the surface 0.29 eV (31%) too low and the 3 recombinations 0.28 eV (22%) too high. In rev-vdW-DF2, 29 differences between them of over 0.2 eV (0.87 on average) were 58% off, and 86% had the right sign. So rev-vdW-DF2 missed our pass mark (0.2 eV and 25%, with differences under 50% off and 85% right in sign). RPBE met it. Trends between faces are barely tested. No measured case had a halogen, a precursor or a large ligand, or was on Mo or a silicide.", "Against 9 binding energies of H, O and small molecules on Ru, Rh and Ir, derived from measurements, the mean absolute error was 0.33 eV (29% of the mean size) in rev-vdW-DF2, 0.49 (43%) in r²SCAN+rVV10, 0.33 (29%) in optB88-vdW and 0.29 (25%) in RPBE. In rev-vdW-DF2, all of them were too strong. RPBE's error is mostly that of NH₃ and two alkanes, which it binds too weakly or not at all. In rev-vdW-DF2, 7 differences between them of over 0.2 eV (0.61 on average) were 25% off, and 100% had the right sign. So rev-vdW-DF2 missed our pass mark (0.2 eV and 25%, with differences under 50% off and 85% right in sign). Trends between faces are barely tested. No measured case had a halogen, a precursor or a large ligand, or was on Mo or a compound."], "this_network": {"fragments": 53, "steps": {"with a saddle": 82, "with no saddle on their lowest proposed path": 1, "with an estimated top": 2}, "layers": 11}, "how_steps_are_given": "Each functional's list is the reaction energy and the barrier (electronic, in eV), and log10 of the rate constant per second at 200, 300 and 400 °C. All are for the bare face, and count from reactants that lie apart, so crowding changes them. A rate is the constant times each reactant's coverage, and a landing's is for one site at its dose's pressure. The bonds and the prefactor are rev-vdW-DF2's, and the prefactor goes with the electronic barrier at 300 °C. The lists of fastest steps rank only scissions, chosen transfers and desorption, and not additions or most other reverse steps, which may be faster.", "cycle": {"simulation": "rev-vdW-DF2's at 50 °C", "outcome": "unlimited growth, with solid C favoured", "its last cycle's balance for each Ir atom, to two figures, without traces but with side reactions, which an endless supply of gas can make huge": "Ir(CH2CHCH2)3(g) → Ir(s) + 0.27 CH3CHCH2(g) + 2.7 CH2CCH2(g) + 1.2 H2(g)", "doubt": "For its gases to leave at 50 °C, the model's crowding has to weaken their binding: CH2CCH2's by at least 1.7 eV. On a real face they may stay, or react in another way.", "route": "One closed route along that cycle's net flows, for one unit of Ir. Others run beside it, so its net reaction needn't be the balance. On balance this route takes up no CH3OH.", "net": {"reaction": "Ir(CH2CHCH2)3(g) → Ir(s) + 3 CH2CCH2(g) + 3/2 H2(g)", "electronic energy, and free energy at 200, 300 and 400 °C with each gas at 1 bar, in eV": {"rev-vdW-DF2": [3.36, 0.15, -0.41, -0.97], "r²SCAN+rVV10": [3.78, 0.56, 0.01, -0.55], "optB88-vdW": [3.25, 0.03, -0.53, -1.08], "RPBE": [2.78, -0.44, -1.0, -1.55]}, "agreement": "The functionals disagree on the sign at 300 °C, where they differ by up to 1.01 eV, or 207% of its mean size.", "by_other_methods": {"about": "Enthalpy at 298 K, partly from measurement. The gases and the solid's free atoms are in each method, in Gaussians, with rev-vdW-DF2's vibrations. The atoms condense by their elements' measured enthalpies of sublimation (CRC Handbook, 2000), and a compound forms from its elements in rev-vdW-DF2. It has no spin–orbit coupling, whose lowering of a heavy atom would put deposition further downhill. No rate or simulation uses it. Against the tabulated enthalpies of 12 reductions of gaseous halides and oxides by H₂, the mean absolute error was 0.46 eV (20% of the mean size) in ωB97M-V, 0.55 (23%) in ωB97M(2) and 0.35 (15%) in CCSD(T). So ωB97M-V missed our pass mark (0.5 eV and 15%). On the 26 reactions by which the slabs' methods were checked, the mean absolute error was 0.72 eV (21% of the mean size) in ωB97M-V, 0.85 (25%) in ωB97M(2) and 0.32 (9.4%) in CCSD(T). On the 3 that burn ligands, the mean absolute error was 1.68 eV (2.7% of the mean size) in ωB97M-V, 1.68 (2.7%) in ωB97M(2) and 0.32 (2.1%) in CCSD(T) (on the 1 that gave a value). No scored case had Rh or Ir.", "enthalpy_at_25_°C_eV": {"CCSD(T)": 3.56, "ωB97M-V": 3.21, "ωB97M(2)": 4.23}}}, "doses": [{"dose": "Ir(CH2CHCH2)3", "sum": "Ir(CH2CHCH2)3(g) → Ir(s) + 3 CH2CCH2(g) + 3/2 H2(g)", "steps": [{"step": "Ir(CH2CHCH2)3(g) → Ir(CH2CHCH2)3*", "rev-vdW-DF2": [-5.52, 0.0, 3.7, 3.6, 3.6], "r²SCAN+rVV10": [-6.32, 0.0, 3.7, 3.6, 3.6], "optB88-vdW": [-5.32, 0.0, 3.7, 3.6, 3.6], "RPBE": [-2.86, 0.0, 3.7, 3.6, 3.6]}, {"step": "Ir(CH2CHCH2)3* → Ir(CH2CHCH2)2* + CH2CHCH2*", "rev-vdW-DF2": [-1.44, 0.21, 11.0, 11.4, 11.6], "r²SCAN+rVV10": [-1.48, 0.23, 10.7, 11.1, 11.4], "optB88-vdW": [-1.48, 0.19, 11.1, 11.5, 11.7], "RPBE": [-1.72, 0.16, 11.5, 11.8, 12.0], "bonds_at_the_saddle": "Ir–C 2.38 Å", "log10_prefactor": 13.2}, {"step": "Ir(CH2CHCH2)2* → Ir(CH2CHCH2)(CH2CCH2)* + H*", "times": "3", "rev-vdW-DF2": [-0.38, 0.6, 7.7, 8.7, 9.3], "r²SCAN+rVV10": [-0.5, 0.57, 8.0, 8.9, 9.6], "optB88-vdW": [-0.27, 0.66, 7.0, 8.1, 8.9], "RPBE": [-0.34, 0.58, 7.9, 8.8, 9.5], "bonds_at_the_saddle": "C–H 1.47 Å", "log10_prefactor": 14.0}, {"step": "Ir(CH2CHCH2)(CH2CCH2)* → Ir(CH2CHCH2)* + CH2CCH2*", "times": "3", "rev-vdW-DF2": [-0.18, 0.76, 5.1, 6.5, 7.5], "r²SCAN+rVV10": [-0.16, 0.8, 4.7, 6.2, 7.3], "optB88-vdW": [-0.22, 0.72, 5.5, 6.9, 7.8], "RPBE": [-0.39, 0.75, 5.3, 6.7, 7.7], "bonds_at_the_saddle": "Ir–C 3.09 Å", "log10_prefactor": 13.2}, {"step": "Ir(CH2CHCH2)* → Ir(CH2CHCH)* + H*", "rev-vdW-DF2": [-0.33, 0.49, 9.0, 9.7, 10.2], "r²SCAN+rVV10": [-0.41, 0.44, 9.6, 10.2, 10.6], "optB88-vdW": [-0.26, 0.56, 8.4, 9.2, 9.7], "RPBE": [-0.16, 0.68, 7.1, 8.1, 8.8], "bonds_at_the_saddle": "C–H 1.59 Å", "log10_prefactor": 14.1}, {"step": "Ir(CH2CHCH2)* + CH2CHCH2* → Ir(CH2CHCH2)2*", "rev-vdW-DF2": [0.7, 0.95, 2.8, 4.5, 5.6], "r²SCAN+rVV10": [0.77, 0.95, 2.8, 4.5, 5.6], "optB88-vdW": [0.69, 1.0, 2.3, 4.0, 5.3], "RPBE": [0.97, 1.24, -0.3, 1.9, 3.4], "bonds_at_the_saddle": "Ir–C 2.45 Å", "log10_prefactor": 12.8}, {"step": "Ir(CH2CHCH)* → Ir* + CH2CHCH*", "rev-vdW-DF2": [0.03, 0.76, 4.9, 6.3, 7.3], "r²SCAN+rVV10": [0.01, 0.81, 4.4, 5.9, 6.9], "optB88-vdW": [0.03, 0.74, 5.1, 6.5, 7.5], "RPBE": [0.09, 0.78, 4.7, 6.1, 7.2], "bonds_at_the_saddle": "Ir–C 2.82 Å", "log10_prefactor": 13.0}, {"step": "Ir(CH2CHCH2)* + CH2CHCH* → Ir(CH2CHCH2)(CH2CHCH)*", "rev-vdW-DF2": [0.39, 0.89, 4.0, 5.6, 6.7], "r²SCAN+rVV10": [0.39, 0.94, 3.4, 5.1, 6.3], "optB88-vdW": [0.42, 0.9, 3.9, 5.5, 6.6], "RPBE": [0.6, 1.02, 2.6, 4.4, 5.7], "bonds_at_the_saddle": "Ir–C 2.45 Å", "log10_prefactor": 13.4}, {"step": "Ir(CH2CHCH2)(CH2CHCH)* + H* → Ir(CH2CHCH2)2*", "rev-vdW-DF2": [0.4, 0.81, 4.5, 6.1, 7.2], "r²SCAN+rVV10": [0.53, 0.88, 3.8, 5.5, 6.6], "optB88-vdW": [0.29, 0.78, 4.9, 6.4, 7.4], "RPBE": [0.31, 0.78, 4.9, 6.3, 7.4], "bonds_at_the_saddle": "C–H 1.52 Å", "log10_prefactor": 13.2}, {"step": "CH2CCH2* → CH2CCH2(g)", "times": "3", "rev-vdW-DF2": [3.01, 3.01, -13.2, -7.8, -4.0], "r²SCAN+rVV10": [3.35, 3.35, -16.8, -10.8, -6.5], "optB88-vdW": [2.9, 2.9, -12.0, -6.8, -3.1], "RPBE": [2.08, 2.08, -3.3, 0.4, 2.9], "log10_prefactor": 18.7}, {"step": "2 H* → H2*, with no saddle by assumption", "times": "3/2", "note": "Many starts of H2* fell apart as they relaxed on the learned potential PET-MAD, so the simulation lets it split and rejoin with no saddle, beside any path that has one. DFT didn't test that.", "reaction_energy_eV": {"rev-vdW-DF2": 1.48, "r²SCAN+rVV10": 1.76, "optB88-vdW": 1.35, "RPBE": 1.31}}, {"step": "H2* → H2(g)", "times": "3/2", "rev-vdW-DF2": [0.06, 0.06, 11.6, 11.6, 11.5], "r²SCAN+rVV10": [0.07, 0.07, 11.5, 11.5, 11.4], "optB88-vdW": [0.07, 0.07, 11.4, 11.4, 11.4], "RPBE": [-0.02, 0.0, 12.4, 12.2, 12.1], "log10_prefactor": 12.1}, {"step": "Ir* → Ir(s)", "reaction_energy_eV": {"rev-vdW-DF2": -0.52, "r²SCAN+rVV10": -0.51, "optB88-vdW": -0.49, "RPBE": -0.47}}]}]}, "competing_reactions": {"fastest_steps_of_each_reactant_and_ligand": {"Ir(CH2CHCH2)3*": [{"step": "Ir(CH2CHCH2)3* → Ir(CH2CHCH2)2(CH2CHCH)* + H*", "rev-vdW-DF2": [-0.81, 0.16, 12.4, 12.6, 12.7], "r²SCAN+rVV10": [-0.82, 0.17, 12.3, 12.5, 12.6], "optB88-vdW": [-0.76, 0.18, 12.2, 12.4, 12.6], "RPBE": [-0.63, 0.16, 12.4, 12.5, 12.7], "bonds_at_the_saddle": "C–H 1.54 Å", "log10_prefactor": 14.0}, {"step": "Ir(CH2CHCH2)3* → Ir(CH2CHCH2)2* + CH2CHCH2*", "values": "as above"}, {"step": "Ir(CH2CHCH2)3* → Ir(CH2CHCH2)2(CH2CCH2)* + H*", "rev-vdW-DF2": [-0.86, 1.22, 1.6, 3.5, 4.9], "r²SCAN+rVV10": [-0.85, 1.19, 1.9, 3.8, 5.1], "optB88-vdW": [-0.81, 1.36, 0.1, 2.3, 3.9], "RPBE": [-0.82, 1.47, -1.1, 1.4, 3.1], "bonds_at_the_saddle": "C–H 1.54 Å", "log10_prefactor": 14.3}, {"step": "Ir(CH2CHCH2)3* → Ir(CH2CHCH2)3(g)", "rev-vdW-DF2": [5.52, 5.52, -39.9, -29.6, -22.4], "r²SCAN+rVV10": [6.32, 6.32, -48.4, -36.6, -28.4], "optB88-vdW": [5.32, 5.32, -37.8, -27.9, -20.9], "RPBE": [2.86, 2.86, -11.6, -6.2, -2.5], "log10_prefactor": 18.9}], "CH3OH*": [{"step": "CH3OH* → CH2OH* + H*", "rev-vdW-DF2": [-0.79, 0.46, 8.7, 9.3, 9.8], "r²SCAN+rVV10": [-0.92, 0.39, 9.4, 9.9, 10.3], "optB88-vdW": [-0.69, 0.56, 7.7, 8.5, 9.1], "RPBE": [-0.65, 0.56, 7.6, 8.4, 9.0], "bonds_at_the_saddle": "C–H 1.39 Å", "log10_prefactor": 13.4}, {"step": "CH3OH* → CH3O* + H*", "rev-vdW-DF2": [-0.77, 0.55, 8.5, 9.2, 9.7], "r²SCAN+rVV10": [-0.87, 0.63, 7.7, 8.6, 9.2], "optB88-vdW": [-0.75, 0.57, 8.3, 9.1, 9.6], "RPBE": [-0.69, 0.58, 8.2, 9.0, 9.5], "bonds_at_the_saddle": "O–H 1.39 Å", "log10_prefactor": 14.1}, {"step": "CH3OH* → CH3OH(g)", "rev-vdW-DF2": [0.92, 0.92, 7.0, 8.6, 9.6], "r²SCAN+rVV10": [1.11, 1.11, 5.0, 6.8, 8.1], "optB88-vdW": [0.93, 0.93, 6.9, 8.4, 9.5], "RPBE": [0.27, 0.27, 13.0, 13.1, 13.1], "log10_prefactor": 16.6}], "CH2CHCH2*": [{"step": "CH2CHCH2* → CH2CHCH* + H*", "rev-vdW-DF2": [-0.09, 0.57, 7.5, 8.4, 8.9], "r²SCAN+rVV10": [-0.15, 0.55, 7.8, 8.5, 9.1], "optB88-vdW": [-0.02, 0.65, 6.7, 7.6, 8.3], "RPBE": [0.06, 0.72, 5.9, 7.0, 7.8], "bonds_at_the_saddle": "C–H 1.49 Å", "log10_prefactor": 13.3}, {"step": "CH2CHCH2* → CH2CCH2* + H*", "rev-vdW-DF2": [0.14, 0.71, 6.2, 7.2, 8.0], "r²SCAN+rVV10": [0.11, 0.71, 6.1, 7.2, 8.0], "optB88-vdW": [0.2, 0.79, 5.3, 6.6, 7.4], "RPBE": [0.24, 0.81, 5.1, 6.3, 7.3], "bonds_at_the_saddle": "C–H 1.50 Å", "log10_prefactor": 13.5}]}, "the_precursor_alone": {"about": "One dose and purge of the precursor on the clean face at 400 °C, in rev-vdW-DF2's simulation.", "gases_given_off_less_taken_up_per_nm2": {"C2H2(g)": 240, "H2(g)": 190, "Ir(CH2CHCH2)3(g)": -67, "CH2CCH2(g)": 33, "CH3CHCH2(g)": 1.0}, "left_on_each_nm2": {"C2*": 5.6}, "one_of_its_routes": "Ir(CH2CHCH2)3(g) → Ir(s) + CH2CCH2(g) + 3 C2H2(g) + 5/2 H2(g)", "steps": [{"step": "Ir(CH2CHCH2)3(g) → Ir(CH2CHCH2)3*", "values": "as above"}, {"step": "Ir(CH2CHCH2)3* → Ir(CH2CHCH2)2(CH2CHCH)* + H*", "values": "as above"}, {"step": "Ir(CH2CHCH2)2(CH2CHCH)* → Ir(CH2CHCH2)2* + CH2CHCH*", "rev-vdW-DF2": [-0.72, 0.2, 11.0, 11.4, 11.7], "r²SCAN+rVV10": [-0.81, 0.2, 11.0, 11.4, 11.7], "optB88-vdW": [-0.75, 0.18, 11.2, 11.6, 11.8], "RPBE": [-1.04, 0.14, 11.6, 11.9, 12.1], "bonds_at_the_saddle": "Ir–C 2.62 Å", "log10_prefactor": 13.2}, {"step": "Ir(CH2CHCH2)2* → Ir(CH2CHCH2)* + CH2CHCH2*", "rev-vdW-DF2": [-0.7, 0.25, 10.3, 10.7, 11.0], "r²SCAN+rVV10": [-0.77, 0.17, 11.1, 11.4, 11.6], "optB88-vdW": [-0.69, 0.31, 9.7, 10.2, 10.6], "RPBE": [-0.97, 0.27, 10.0, 10.5, 10.9], "bonds_at_the_saddle": "Ir–C 2.45 Å", "log10_prefactor": 12.9}, {"step": "Ir(CH2CHCH2)* → Ir(CH2CHCH)* + H*", "values": "as above"}, {"step": "Ir(CH2CHCH)* → Ir* + CH2CHCH*", "values": "as above"}, {"step": "CH2CHCH2* → CH2CCH2* + H*", "values": "as above"}, {"step": "CH2CHCH* → CH2CHC* + H*", "times": "2", "rev-vdW-DF2": [-0.29, 0.87, 5.2, 6.6, 7.6], "r²SCAN+rVV10": [-0.41, 0.84, 5.5, 6.8, 7.8], "optB88-vdW": [-0.14, 0.98, 4.0, 5.6, 6.8], "RPBE": [-0.08, 0.97, 4.1, 5.7, 6.8], "bonds_at_the_saddle": "C–H 1.45 Å", "log10_prefactor": 14.2}, {"step": "CH2CCH2* → CH2CCH2(g)", "values": "as above"}, {"step": "CH2CHC* → CHCHC* + H*", "rev-vdW-DF2": [-0.61, 0.2, 11.9, 12.1, 12.3], "r²SCAN+rVV10": [-0.76, 0.12, 12.8, 12.9, 12.9], "optB88-vdW": [-0.56, 0.27, 11.2, 11.6, 11.8], "RPBE": [-0.57, 0.24, 11.5, 11.8, 12.0], "bonds_at_the_saddle": "C–H 1.44 Å", "log10_prefactor": 13.9}, {"step": "CH2CHC* → CH2CC* + H*", "rev-vdW-DF2": [-0.38, 0.42, 9.7, 10.3, 10.8], "r²SCAN+rVV10": [-0.5, 0.38, 10.2, 10.7, 11.1], "optB88-vdW": [-0.31, 0.49, 9.0, 9.8, 10.3], "RPBE": [-0.38, 0.43, 9.7, 10.3, 10.7], "bonds_at_the_saddle": "C–H 1.50 Å", "log10_prefactor": 14.1}, {"step": "CHCHC* → CHC* + CH*", "rev-vdW-DF2": [-0.16, 1.4, -1.1, 1.4, 3.2], "r²SCAN+rVV10": [-0.22, 1.37, -0.8, 1.6, 3.4], "optB88-vdW": [-0.1, 1.43, -1.5, 1.1, 2.9], "RPBE": [-0.15, 1.45, -1.6, 1.0, 2.8], "bonds_at_the_saddle": "C–C 2.07 Å", "log10_prefactor": 13.7}, {"step": "CH2CC* → CHCC* + H*", "rev-vdW-DF2": [0.33, 1.15, 2.6, 4.5, 5.9], "r²SCAN+rVV10": [0.26, 1.12, 2.9, 4.8, 6.1], "optB88-vdW": [0.41, 1.24, 1.6, 3.7, 5.2], "RPBE": [0.39, 1.21, 1.9, 4.0, 5.4], "bonds_at_the_saddle": "C–H 1.47 Å", "log10_prefactor": 14.6}, {"step": "CHCC* → CHC* + C*", "rev-vdW-DF2": [-0.69, 1.08, 1.4, 3.4, 4.8], "r²SCAN+rVV10": [-0.83, 1.05, 1.8, 3.7, 5.0], "optB88-vdW": [-0.66, 1.13, 0.9, 3.0, 4.4], "RPBE": [-0.62, 1.25, -0.3, 1.9, 3.5], "bonds_at_the_saddle": "C–C 2.10 Å", "log10_prefactor": 12.9}, {"step": "CH* + C* → CHC*", "rev-vdW-DF2": [-0.23, 1.12, 1.4, 3.5, 4.9], "r²SCAN+rVV10": [-0.16, 1.18, 0.8, 3.0, 4.5], "optB88-vdW": [-0.19, 1.12, 1.4, 3.4, 4.9], "RPBE": [-0.15, 1.17, 0.9, 3.0, 4.5], "bonds_at_the_saddle": "C–C 2.28 Å", "log10_prefactor": 13.3}, {"step": "CHC* + H* → C2H2*", "times": "3", "rev-vdW-DF2": [0.36, 0.86, 3.9, 5.5, 6.6], "r²SCAN+rVV10": [0.43, 0.92, 3.3, 5.0, 6.2], "optB88-vdW": [0.29, 0.86, 3.9, 5.5, 6.6], "RPBE": [0.38, 0.87, 3.8, 5.4, 6.6], "bonds_at_the_saddle": "C–H 1.50 Å", "log10_prefactor": 13.1}, {"step": "C2H2* → C2H2(g)", "times": "3", "rev-vdW-DF2": [3.42, 3.42, -18.4, -12.2, -7.8], "r²SCAN+rVV10": [3.82, 3.82, -22.6, -15.7, -10.8], "optB88-vdW": [3.21, 3.21, -16.2, -10.4, -6.3], "RPBE": [2.56, 2.56, -9.3, -4.6, -1.4], "log10_prefactor": 17.9}, {"step": "2 H* → H2*, with no saddle by assumption", "times": "5/2", "values": "as above"}, {"step": "H2* → H2(g)", "times": "5/2", "values": "as above"}, {"step": "Ir* → Ir(s)", "values": "as above"}]}, "by_thermodynamics": {"about": "Each reactant's most favourable overall reaction by itself or with the film, whatever its rate, among the calculated solids and this network's gases, by rev-vdW-DF2's free energy at 300 °C.", "Ir(CH2CHCH2)3": {"reaction": "Ir(CH2CHCH2)3(g) → Ir(s) + 21/4 C(s) + 15/4 CH4(g)", "electronic energy, and free energy at 200, 300 and 400 °C with each gas at 1 bar, in eV": {"rev-vdW-DF2": [-5.59, -7.32, -7.64, -7.96], "r²SCAN+rVV10": [-5.74, -7.47, -7.79, -8.11], "optB88-vdW": [-5.63, -7.36, -7.69, -8.0], "RPBE": [-5.03, -6.76, -7.09, -7.4]}, "agreement": "The functionals agree on the sign at 300 °C, where they differ by up to 0.70 eV, or 9% of its mean size."}, "CH3OH": {"reaction": "CH3OH(g) → 1/4 CO2(g) + 3/4 CH4(g) + 1/2 H2O(g)", "electronic energy, and free energy at 200, 300 and 400 °C with each gas at 1 bar, in eV": {"rev-vdW-DF2": [-0.68, -0.99, -1.04, -1.09], "r²SCAN+rVV10": [-0.7, -1.01, -1.06, -1.11], "optB88-vdW": [-0.68, -0.99, -1.04, -1.1], "RPBE": [-0.78, -1.09, -1.15, -1.2]}, "agreement": "The functionals agree on the sign at 300 °C, where they differ by up to 0.11 eV, or 10% of its mean size."}}, "decomposition_in_the_gas": {"method": "Single points in Gaussian bases in our DFT code, on PBE0-D3(BJ) structures, for the single steps that a search with the learned potential OrbMol-v2 found likeliest. Saddles have transition-state theory's rates, and bonds that break without one a ceiling, from rejoining at every collision. The rates are for 10 Pa of the vapour in 100 Pa of N2, and are forward ones alone, so less is lost where the products rejoin. Surfaces, chains and routes of several steps aren't counted, and can be far faster. Against 5 measured rates of silanes' and aluminium alkyls' eliminations at high pressure, the rates were off by a mean factor of 18.1 in ωB97M-V, 19.8 in PBE0-D3(BJ) and 86.0 in r²SCAN-D4. As free-energy barriers, in ωB97M-V, 8 differences between them of over 0.2 eV (0.68 on average) were 29% off, and 100% had the right sign. So ωB97M-V missed our pass mark (tenfold, with differences under 50% off and 85% right in sign). No transition metal's rate was checked, nor the slowing at low pressure. These rates aren't in the simulation.", "Ir(CH2CHCH2)3": {"no_result": "It isn't given here."}, "CH3OH": {"fastest_at_400_°C": "CH3OH → CH3 + OH", "log10 of a ceiling on the calculated channels' forward rate per second at 200, 300 and 400 °C": {"ωB97M-V": [-27.2, -20.1, -15.0], "PBE0-D3(BJ)": [-26.3, -19.3, -14.4], "r²SCAN-D4": [-24.5, -17.9, -13.2], "ωB97M(2)": [-27.5, -20.3, -15.2], "CCSD(T)": [-26.8, -19.7, -14.8]}}}}, "simulated_growth": {"about": "Simulated every 25 °C. Growth is the metal's atoms a nm² in the last cycle, and counts from 0.15. It's unlimited, as in chemical vapour deposition, if it's over 30 or if a dose of the precursor by itself still deposits over a quarter as much after 200 to 1,900 s of it, on the shared steps, which lack any traps or routes that this cycle's add. That deposit may then still be changing, by tenfold or more. What one reactant deposits otherwise is named at about that share, and etching is a net loss of the metal. Such rates assume an endless supply of gas. Self-limited growth needn't be saturated, since the cycle may clear the residues that stop a reactant by itself. A window is where growth is self-limited, the metal's share of the deposit is within 9 at.% of the film's, the precursor doesn't go on depositing with its residues, and no foreign solid is named. One is named only if it's favoured at the end of every dose (in unlimited growth, of the precursor's), among the elements and the incomplete set of compounds, nearly all binary, that were calculated. The face also has to hold over one atom a nm² of each of its foreign elements, even if only in whole ligands, so a solid may be favoured within a window too. Of several, the one that gains most for each of its atoms is named, though another may be more stable. All four functionals put every checked deposition from a halide, a carbonyl or RuO4 too far uphill, by about half of its enthalpy's mean size, so a lack of growth, or etching, may be false even where they agree.", "doubt": "In the model all sites are alike, and each fragment and top has the best place that was found, so on this face every site can act as the step's edge, and the terraces have no paths of their own. As the precursor lands, a ligand already lets go of much of its hold on the metal, so its binding includes that, and its first barriers aren't those of the whole molecule. Whether a search finds such a form is partly chance, and can make similar precursors' binding differ by over 2 eV. The precursor's carbon has no sink in the model's main runs, so any that stays shuts the face, and limits the growth by assumption. A lack of deposition by the precursor alone, or a window's upper end, is therefore no sign that it's stable. In the other limit, if its carbon can also become graphite with no barrier, which may be too easy, the precursor alone first goes on depositing at 50 °C in rev-vdW-DF2. Only bare C atoms and chains become graphite, so any other fragments can jam the face, and delay that by over 100 K. Growth counts as self-limited at 100 and 275 to 300 °C in optB88-vdW, though it's unlimited at a lower temperature. Only thresholds tell the two apart, so it may still rise in step with the dose. ", "rev-vdW-DF2": {"outcomes": {"50 to 100 °C": "unlimited growth, with solid C favoured", "125 to 225 °C": "no growth of Ir, with solid C favoured", "250 to 650 °C": "unlimited growth, with solid C favoured"}, "°C": [100, 150, 200, 250, 300, 350, 400], "Ir in a cycle": [4.0, 0, 0, 0.2, 2.8, 8.5, 66], "Ir from the precursor alone, with no sink for its carbon": [45, 0, 0, 0.055, 1.6, 8.5, 66], "Ir from the precursor alone, if its residues can form solids, and its carbon graphite, with no barrier": [45, 0, 0, 0.052, 13, 11, 72], "still_changing_in_the_last_cycle": "100 °C", "earlier_cycles_that_did_grow_where_the_last_doesn't,_if_ten_or_more": {"125 °C": 14}, "C left in broken ligands by its first dose": [9.6, 9.9, 16, 16, 13, 11, 11]}, "r²SCAN+rVV10": {"outcomes": {"50 to 225 °C": "unlimited growth, with solid C favoured", "250 °C": "no growth of Ir, with solid C favoured", "275 to 650 °C": "unlimited growth, with solid C favoured"}, "°C": [100, 150, 200, 250, 300, 350, 400], "Ir in a cycle": [13, 340, 3900, 0.068, 0.75, 4.0, 29], "Ir from the precursor alone, with no sink for its carbon": [13, 340, 3900, 0.0067, 0.67, 4.2, 29], "Ir from the precursor alone, if its residues can form solids, and its carbon graphite, with no barrier": [13, 340, 3900, 0.55, 1100, 22, 53], "still_changing_in_the_last_cycle": "75 °C", "C left in broken ligands by its first dose": [10, 10, 10, 11, 16, 13, 13]}, "optB88-vdW": {"outcomes": {"50 to 75 °C": "unlimited growth, with solid C favoured", "125 to 250 °C": "no growth of Ir, with solid C favoured", "275 to 300 °C": "self-limited growth, with solid C favoured", "325 to 650 °C": "unlimited growth, with solid C favoured"}, "°C": [100, 150, 200, 250, 300, 350, 400], "Ir in a cycle": [8.2, 0, 0, 0.12, 21, 12, 47], "Ir from the precursor alone, with no sink for its carbon": [0.028, 0, 0, 0.026, 2.8, 12, 46], "Ir from the precursor alone, if its residues can form solids, and its carbon graphite, with no barrier": [0.028, 0, 0, 0.026, 9.3, 11, 44], "still_changing_in_the_last_cycle": "100 to 125 °C", "earlier_cycles_that_did_grow_where_the_last_doesn't,_if_ten_or_more": {"125 °C": 49}, "C left in broken ligands by its first dose": [9.1, 9.0, 15, 16, 13, 11, 11]}, "RPBE": {"outcomes": {"50 to 225 °C": "no growth of Ir, with solid C favoured", "250 to 650 °C": "unlimited growth, with solid C favoured"}, "°C": [100, 150, 200, 250, 300, 350, 400], "Ir in a cycle": [0, 0, 0.017, 0.53, 2.2, 6.4, 9.0], "Ir from the precursor alone, with no sink for its carbon": [0, 0, 0, 0.21, 1.9, 6.4, 9.0], "Ir from the precursor alone, if its residues can form solids, and its carbon graphite, with no barrier": [0, 0, 0, 0.25, 4.7, 13, 70], "earlier_cycles_that_did_grow_where_the_last_doesn't,_if_ten_or_more": {"75 °C": 15}, "C left in broken ligands by its first dose": [8.2, 9.7, 9.9, 9.7, 9.6, 10, 11], "at_225_°C_where_the_cycles_give_no_growth": {"left_on_each_nm2": {"CHCHC*": 2.5, "C2*": 0.73, "CHCC*": 0.2}, "most_limiting_step": "CHCHC* → CHC* + CH*, in the dose and purge of CH3OH. Its barrier on the bare face is 1.45 eV. Made ten times faster both ways, it raises the growth a few cycles later from 0.12 to 0.91, the most of 19 tried that pile up no residue. Over the last 20 of 200 more cycles the mean growth is 0.91 with that haste, and 0.12 without."}}, "rev-vdW-DF2, if every adsorbate crowds every other": {"50 to 650 °C": "unlimited growth, with solid C favoured"}}, "one_simulated_cycle": {"about": "Cycle 100 of rev-vdW-DF2's simulation at 50 °C, on each nm². Only the largest amounts are given.", "doses": [{"dose": "Ir(CH2CHCH2)3", "gases_given_off_less_taken_up": {"CH2CCH2(g)": 7.5, "H2(g)": 3.4, "Ir(CH2CHCH2)3(g)": -2.8, "CH3CHCH2(g)": 0.74}, "left_after_its_purge": {"H*": 5.6, "CHCHC*": 3.8, "Ir(CH2CHCH2)(CH2CCH2)*": 0.085}}, {"dose": "CH3OH", "gases_given_off_less_taken_up": {"CH2CCH2(g)": 0.21, "H2(g)": 0.047, "CH3CHCH2(g)": 0.024}, "left_after_its_purge": {"H*": 5.6, "CHCHC*": 3.8}}]}, "simulated_window_up_to_400_°C": {"rev-vdW-DF2": "none", "r²SCAN+rVV10": "none", "optB88-vdW": "none", "RPBE": "none", "agreement": "No functional has one.", "rev-vdW-DF2, if every adsorbate crowds every other": "none", "self-limited growth, without the window's other conditions": {"rev-vdW-DF2": "none", "r²SCAN+rVV10": "none", "optB88-vdW": "100 and 275 to 300 °C", "RPBE": "none"}}}